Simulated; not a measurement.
{"title": "N₂H₄(g) → N₂H₃* + H*, at an adatom and the nearest rest atom (bare Ga and bare Ga) on GaN(0001)-2×2 with Ga adatoms", "sort": "dissociative adsorption", "process": "epitaxy on GaN from the vapour, or its doping, pretreatment or contamination", "equation": "N₂H₄(g) → N₂H₃* + H*", "surface": "GaN(0001)-2×2 with Ga adatoms: the face that ends in Ga, with one adatom over a second-layer atom (the T4 site) and one rest atom in each 2×2 unit. It is clean. The site is an adatom and the nearest rest atom (Ga and Ga), which are bare. In the equation, * marks a group on the surface.", "molecules": ["hydrazine"], "series": [{"series": "dissociative adsorption, as the reaction changes (crystal: GaN; face: (0001)-2×2 with metal adatoms; cover of the other sites: none; at an adatom and the nearest rest atom (bare Ga and bare Ga))", "what_changes": "the reaction", "here": "N₂H₄(g) → N₂H₃* + H*"}, {"series": "dissociative adsorption, as the crystal changes (reaction: N₂H₄(g) → N₂H₃* + H*; face: (0001)-2×2 with metal adatoms; cover of the other sites: none; site: an adatom and the nearest rest atom)", "what_changes": "the crystal", "here": "GaN, at an adatom and the nearest rest atom (bare Ga and bare Ga)"}, {"series": "dissociative adsorption, as the face changes (reaction: N₂H₄(g) → N₂H₃* + H*; crystal: GaN; cover of the other sites: none)", "what_changes": "the face", "here": "(0001)-2×2 with metal adatoms, at an adatom and the nearest rest atom (bare Ga and bare Ga)"}], "method": {"slab": "The slab has 8 atomic layers, and was built at the bulk's r²SCAN+rVV10 lattice constants. Its lowest two layers are held, as is the underside's ending of H on three dangling bonds in four and BF₃ on the fourth. The top's reconstruction and cover were chosen, and weren't tested against others. For this record DFT relaxed all but the 45 held atoms of the slab's 120 (Ga₅₁B₃N₄₈H₉F₉), in a periodic cell of 11.01 by 11.01 Å at 120° (1.05 nm²) that is 27.5 Å high.", "dft": "Plane-wave PAW DFT in our DFT code, with a cutoff of 570 eV (around which the plane waves fade out), a 2×2 mesh of k-points shifted from Γ by 0.5 and 0.5 of a step, Gaussian smearing of 0.02 eV and a dipole correction. Each gas is one molecule in a box, at the same cutoff. Structures were converged on r²SCAN+rVV10's own forces, to 0.03 eV/Å unless a doubt says otherwise, by our optimiser, in which a learned potential only chooses the next point. Each energy is then a single point with a search for lower electronic states, magnetic ones included. The values in HSE06-D3(BJ), rev-vdW-DF2 and RPBE are such single points on r²SCAN+rVV10's structures, and not those methods' own minima or saddles. RPBE has no dispersion term, so can put a state that dispersion binds, as it does a large adsorbed molecule, far too high.", "search": "Paths were searched with the potential PET-MAD (PET-MAD-S 1.6, learned from r²SCAN without spin), with D3(BJ) added. From 2 choices of reacting atoms it relaxed 111 poses with the bonds half made, tried to climb from 16 of them to saddles, and drove the bonds from 10 other starts, and found 24 paths, repeats included. The choices were of these sorts: N₂H₃ goes to the Ga adatom and H to the Ga rest atom; N₂H₃ goes to the Ga rest atom and H to the Ga adatom. 4 of the lowest paths were then tried in DFT. The record gives one that runs downhill from the gas if there is one, and otherwise the lowest, preferring those without side reactions. Each saddle has a negative curvature in DFT, and was followed down on both sides. A lower path, or another reaction altogether, may exist. Any barrier between the gas and the path's start wasn't searched for in DFT.", "zero_point_terms": "They are harmonic, from the vibrations of 14 atoms at and around the reacting bonds, with all the others held. Each is for r²SCAN+rVV10's own states, and needn't suit a method whose value is between others.", "warnings": "The optimiser's points go through the program's interface for dynamics, which can warn of a trajectory's energy whenever the search jumps to an unrelated structure. A real change of electronic state at a given structure shows against its single point, and is then listed as a doubt."}, "known_errors": ["This sort of step missed our check against measurements. Against 3 measured activation energies of hydrides' and HCl's sticking on Si(001) and Ge(001), with zero-point terms added and the lowest of our mechanisms for each, r²SCAN+rVV10 was off by 0.33 eV on average (98% of their mean size), and too low in each. On the same structures the error was 0.26 eV (77%) in HSE06-D3(BJ), 0.21 eV (62%) in rev-vdW-DF2, 0.19 eV (57%) in RPBE. An apparent activation energy of sticking is only a rough measure of the saddle's energy from the gas.", "In 94 random steps of this kind, a second search with two to four times the tries found a path more than 0.1 eV lower, or one with no barrier, in 6, where barriers averaged 1.0 eV. Six slower ones hadn't ended, and neither search can find a mechanism that wasn't among its routes.", "On our structures, mostly of non-metals, VASP's single points repeated 133 of r²SCAN+rVV10's barriers to 0.008 eV on average (1% of their mean size), and 159 reaction energies to 0.012 eV (1%). A finer k-mesh moved such values by under 0.01 eV on average (under 1%), and by 0.17 eV at most.", "Energies are electronic ones, extrapolated to no smearing, with no zero-point, thermal or entropy terms and no spin–orbit coupling. They hold for this slab and coverage, and the slab's size wasn't varied for this case."], "reacting_bonds": {"site_and_mechanism": "N₂H₃ goes to the Ga rest atom and H to the Ga adatom", "bonds_to_form": ["N122–Ga3", "H123–Ga119"], "bonds_to_break": ["N122–H123"]}, "outcome": "One saddle was found on the path.", "values": [{"quantity": "barrier", "definition": "The energy of the saddle less that of the path's start.", "eV": {"r²SCAN+rVV10": 1.12, "HSE06-D3(BJ)": 1.22, "rev-vdW-DF2": 1.03, "RPBE": 1.09}, "agreement": "The slab's 3 methods with dispersion span 0.19 eV, or 17% of r²SCAN+rVV10's value.", "zero_point_term_to_add_eV": {"r²SCAN+rVV10": -0.22}}, {"quantity": "saddle's energy from the gas", "definition": "The energy of the saddle less that of the reactants apart. It's negative where the saddle lies below the gas's level.", "eV": {"r²SCAN+rVV10": -0.78, "HSE06-D3(BJ)": -0.68, "rev-vdW-DF2": -0.6, "RPBE": 0.18}, "agreement": "The slab's 3 methods with dispersion agree on the sign, and span 0.18 eV, or 23% of r²SCAN+rVV10's value. RPBE, without dispersion, has the opposite sign to r²SCAN+rVV10.", "zero_point_term_to_add_eV": {"r²SCAN+rVV10": -0.14}}, {"quantity": "reverse barrier", "definition": "The energy of the saddle less that of the path's end.", "eV": {"r²SCAN+rVV10": 0.61, "HSE06-D3(BJ)": 0.67, "rev-vdW-DF2": 0.55, "RPBE": 0.59}, "agreement": "The slab's 3 methods with dispersion span 0.12 eV, or 20% of r²SCAN+rVV10's value.", "zero_point_term_to_add_eV": {"r²SCAN+rVV10": -0.04}}, {"quantity": "adsorption energy", "definition": "The energy of the path's start less that of the reactants apart. It's negative where the gas binds, before it reacts. Only places near the reacting sites were searched.", "eV": {"r²SCAN+rVV10": -1.91, "HSE06-D3(BJ)": -1.9, "rev-vdW-DF2": -1.64, "RPBE": -0.91}, "agreement": "The slab's 3 methods with dispersion agree on the sign, and span 0.27 eV, or 14% of r²SCAN+rVV10's value. RPBE, without dispersion, has the same sign as r²SCAN+rVV10.", "zero_point_term_to_add_eV": {"r²SCAN+rVV10": 0.09}}, {"quantity": "reaction energy", "definition": "The energy of the path's end less that of the reactants apart. It's negative where the step releases energy. The product is the minimum in which this path ends, and may not be the lowest.", "eV": {"r²SCAN+rVV10": -1.39, "HSE06-D3(BJ)": -1.35, "rev-vdW-DF2": -1.15, "RPBE": -0.41}, "agreement": "The slab's 3 methods with dispersion agree on the sign, and span 0.24 eV, or 17% of r²SCAN+rVV10's value. RPBE, without dispersion, has the same sign as r²SCAN+rVV10.", "zero_point_term_to_add_eV": {"r²SCAN+rVV10": -0.1}}], "rate_constants": {"about": "log₁₀ of rates in s⁻¹ over one saddle at one site, by harmonic transition-state theory. Each takes its method's energies, and r²SCAN+rVV10's quantum vibrations of the atoms that the zero-point terms cover, with those under 50 cm⁻¹ raised to that. The spread is that of the methods with dispersion. It isn't the whole error, since tunnelling, other paths, anharmonic motion and the other atoms' entropy are left out. None is given where a barrier is too low for the theory, or from a molecule that the method binds by under 3kT. They haven't been checked against measurements, and aren't rates of growth or etching.", "tables": [{"of": "From the gas over the saddle. It's for a free site and an ideal gas at 1 Torr, and holds while adsorbed molecules mostly desorb again. None is given where they would mostly fill the site.", "rates": [{"celsius": 1100, "log10_per_second": {"r²SCAN+rVV10": null, "HSE06-D3(BJ)": null, "rev-vdW-DF2": 4.6, "RPBE": 1.7}}]}, {"of": "From the path's start over the saddle. The molecule can desorb instead, so this doesn't rank gases by how readily they react.", "rates": [{"celsius": 700, "log10_per_second": {"r²SCAN+rVV10": 8.5, "HSE06-D3(BJ)": 8.0, "rev-vdW-DF2": 9.0, "RPBE": 8.7}, "spread_in_decades": 1.0}, {"celsius": 900, "log10_per_second": {"r²SCAN+rVV10": 9.4, "HSE06-D3(BJ)": 9.0, "rev-vdW-DF2": 9.8, "RPBE": 9.5}, "spread_in_decades": 0.8}, {"celsius": 1100, "log10_per_second": {"r²SCAN+rVV10": 10.0, "HSE06-D3(BJ)": 9.7, "rev-vdW-DF2": 10.4, "RPBE": 10.1}, "spread_in_decades": 0.7}]}, {"of": "Backwards from the path's end over the saddle.", "rates": [{"celsius": 700, "log10_per_second": {"r²SCAN+rVV10": 9.8, "HSE06-D3(BJ)": 9.5, "rev-vdW-DF2": 10.1, "RPBE": 9.9}, "spread_in_decades": 0.6}, {"celsius": 900, "log10_per_second": {"r²SCAN+rVV10": 10.4, "HSE06-D3(BJ)": 10.1, "rev-vdW-DF2": 10.6, "RPBE": 10.4}, "spread_in_decades": 0.5}, {"celsius": 1100, "log10_per_second": {"r²SCAN+rVV10": 10.7, "HSE06-D3(BJ)": 10.5, "rev-vdW-DF2": 10.9, "RPBE": 10.8}, "spread_in_decades": 0.4}]}]}, "states": {"about": "All of these are r²SCAN+rVV10's, unless a key names another method. An atom's number is its place in the cell, and a bonded neighbour is any atom within about 1.3 times the sum of the covalent radii, which at a saddle can be a mere contact. Energies count from the surface before the step, with any arriving gas far away. An imaginary wavenumber is from DFT's curvature along a direction that the optimiser's model gave, so its size is a lower limit. Stiff vibrations are the harmonic ones above 1300 cm⁻¹, of the atoms around the reacting bonds alone. A slab's gap and edges are those of the whole thin slab at its k-points, surface states and underside included, so they aren't the material's own. Those points omit Γ, so they can overstate even the slab's gap, and serve only to compare states. Where a molecule has no bound empty level, its LUMO is a state of its box. The dipole is the whole cell's, and is positive where its positive end is on top.", "in_order": [{"state": "the surface before the step", "is": "a minimum", "bonded_neighbours_Å": {"Ga3": "N17 1.89, N13 1.89, N15 1.89", "Ga119": "Ga4 2.45, Ga6 2.45, Ga1 2.45"}, "bader_charges_e": {"Ga3": 1.59, "Ga119": 0.02}, "gap_eV": {"r²SCAN+rVV10": 1.21, "HSE06-D3(BJ)": 1.7}, "band_edges_from_the_vacuum_eV": {"r²SCAN+rVV10": {"highest_filled": -4.92, "lowest_empty": -3.71}, "HSE06-D3(BJ)": {"highest_filled": -5.01, "lowest_empty": -3.32}}, "dipole_e_Å": 1.11}, {"state": "the arriving gas", "is": "a molecule of N₂H₄", "lengths_Å": {"N122–H123": 1.01}, "stiff_vibrations_per_cm": [1305, 1338, 1673, 1688, 3439, 3453, 3548, 3554], "bonded_neighbours_Å": {"N122": "H123 1.01, H124 1.02, N121 1.43", "H123": "N122 1.01"}, "bader_charges_e": {"N122": -0.69, "H123": 0.35}, "homo_lumo_gap_eV": {"r²SCAN+rVV10": 5.76, "HSE06-D3(BJ)": 6.3}}, {"state": "the path's start", "is": "a minimum", "energy_eV": -1.91, "lengths_Å": {"N122–Ga3": 2.05, "H123–Ga119": 3.49, "N122–H123": 1.02}, "stiff_vibrations_per_cm": [1307, 1485, 1572, 1651, 3291, 3341, 3369, 3426], "bonded_neighbours_Å": {"Ga3": "N17 1.93, N15 1.94, N13 1.94, N122 2.05", "Ga119": "Ga4 2.42, Ga1 2.46, Ga6 2.48", "N122": "H123 1.02, H124 1.02, N121 1.46, Ga3 2.05", "H123": "N122 1.02"}, "bader_charges_e": {"Ga3": 1.66, "Ga119": -0.04, "N122": -0.83, "H123": 0.41, "sum over the atoms from the gas": 0.01}, "gap_eV": {"r²SCAN+rVV10": 1.24, "HSE06-D3(BJ)": 1.75}, "dipole_e_Å": 1.18}, {"state": "the saddle", "is": "a saddle", "energy_eV": -0.78, "lengths_Å": {"N122–Ga3": 1.93, "H123–Ga119": 1.94, "N122–H123": 1.64}, "angles_deg": {"H123–N122–Ga3": 99, "N122–H123–Ga119": 130}, "imaginary_wavenumber_per_cm": 1032, "stiff_vibrations_per_cm": [1449, 1634, 3382, 3450, 3473], "bonded_neighbours_Å": {"Ga3": "N122 1.93, N15 1.96, N17 1.96, N13 1.97", "Ga119": "H123 1.94, Ga4 2.45, Ga6 2.45, Ga1 2.67", "N122": "H124 1.02, N121 1.43, Ga3 1.93", "H123": "Ga1 1.89, Ga119 1.94"}, "bader_charges_e": {"Ga3": 1.67, "Ga119": 0.18, "N122": -0.85, "H123": -0.14, "sum over the atoms from the gas": -0.61}, "gap_eV": {"r²SCAN+rVV10": 1.14, "HSE06-D3(BJ)": 1.66}, "dipole_e_Å": 1.16, "other_bonds_since_the_reactants": "Ga1–H123 formed"}, {"state": "the path's end", "is": "a minimum", "energy_eV": -1.39, "lengths_Å": {"N122–Ga3": 1.87, "H123–Ga119": 1.83, "N122–H123": 2.89}, "stiff_vibrations_per_cm": [1356, 1430, 1649, 3319, 3443, 3518], "bonded_neighbours_Å": {"Ga3": "N122 1.87, N17 1.97, N15 1.97, N13 1.99", "Ga119": "H123 1.83, Ga4 2.45, Ga6 2.46, Ga1 2.86", "N122": "H124 1.01, N121 1.42, Ga3 1.87", "H123": "Ga1 1.69, Ga119 1.83"}, "bader_charges_e": {"Ga3": 1.67, "Ga119": 0.32, "N122": -0.93, "H123": -0.44, "sum over the atoms from the gas": -1.04}, "gap_eV": {"r²SCAN+rVV10": 0.92, "HSE06-D3(BJ)": 1.52}, "dipole_e_Å": 1.06, "other_bonds_since_the_reactants": "Ga1–H123 formed"}]}, "structures": {"about": "Positions in Å of the reacting groups and the atoms that hold them, with the vacuum along +z. The slab is periodic in its plane, so two bonded atoms may be printed a cell apart. The minima and saddles are r²SCAN+rVV10's.", "the path's start": "Ga1 3.67 0.02 16.52; Ga3 0.92 1.59 16.38; Ga4 6.41 1.59 16.52; Ga6 3.69 3.15 16.53; N13 1.84 -0.01 15.80; N15 -0.93 1.59 15.80; N17 1.84 3.19 15.83; Ga119 4.65 1.56 18.18; N121 1.41 2.45 19.34; N122 0.87 1.44 18.43; H123 1.34 0.56 18.67; H124 -0.10 1.30 18.70; H125 2.38 2.56 19.04; H126 0.97 3.33 19.04", "the saddle": "Ga1 3.65 0.05 16.43; Ga3 0.92 1.59 16.46; Ga4 6.41 1.56 16.50; Ga6 3.66 3.20 16.48; N13 1.83 -0.02 15.77; N15 -0.92 1.59 15.82; N17 1.83 3.19 15.81; Ga119 4.66 1.76 18.21; N121 1.61 2.22 19.36; N122 1.45 1.28 18.29; H123 2.99 0.79 18.03; H124 1.05 0.43 18.69; H125 2.11 3.02 18.98; H126 0.69 2.57 19.64", "the path's end": "Ga1 3.65 0.03 16.38; Ga3 0.91 1.60 16.52; Ga4 6.44 1.56 16.49; Ga6 3.62 3.17 16.46; N13 1.83 -0.01 15.79; N15 -0.93 1.59 15.81; N17 1.81 3.19 15.80; Ga119 4.76 1.91 18.23; N121 1.40 2.40 19.37; N122 1.33 1.43 18.34; H123 3.96 0.28 18.03; H124 1.14 0.53 18.75; H125 2.09 3.09 19.10; H126 0.52 2.90 19.45"}, "run_times": ["relaxations with the learned potential PET-MAD and D3(BJ) (120 atoms): 30 s on 8 vCPUs (Intel Xeon).", "search for the step's paths with the learned potential PET-MAD and D3(BJ) (126 atoms): 3,341 s on 16 vCPUs (AMD EPYC).", "r²SCAN+rVV10 relaxation in our DFT code, with the learned potential PET-MAD choosing the steps, 4 runs (120 to 126 atoms): 118 to 401 s each on 16 vCPUs (AMD EPYC, Intel Xeon).", "r²SCAN+rVV10 single point in our DFT code, with a search for lower electronic states, 7 runs (120 to 126 atoms): 248 to 547 s each on 16 vCPUs (AMD EPYC, Intel Xeon).", "r²SCAN+rVV10 relaxation of a molecule in our DFT code, with the learned potential PET-MAD choosing the steps (6 atoms): 15 s on 8 vCPUs (AMD EPYC).", "r²SCAN+rVV10 single point of a molecule in our DFT code, with a search for lower electronic states (6 atoms): 13 s on 8 vCPUs (AMD EPYC).", "r²SCAN+rVV10 search for saddles and their ends in our DFT code, with the learned potential PET-MAD choosing the steps (126 atoms): 1,633 s on 16 vCPUs (AMD EPYC).", "rev-vdW-DF2 single point of a molecule in our DFT code, with a search for lower electronic states (6 atoms): 37 s on 8 vCPUs (Intel Xeon).", "RPBE single point of a molecule in our DFT code, with a search for lower electronic states (6 atoms): 21 s on 8 vCPUs (Intel Xeon).", "HSE06-D3(BJ) single point of a molecule in our DFT code, with a search for lower electronic states (6 atoms): 41 s on 8 vCPUs (Intel Xeon).", "rev-vdW-DF2 single point in our DFT code, with a search for lower electronic states (120 atoms): 223 s on 16 vCPUs (AMD EPYC).", "RPBE single point in our DFT code, with a search for lower electronic states (120 atoms): 200 s on 16 vCPUs (AMD EPYC).", "HSE06-D3(BJ) single point in our DFT code, with a search for lower electronic states (120 atoms): 27 s on one H200.", "rev-vdW-DF2 single points on 3 structures in our DFT code, with a search for lower electronic states (126 atoms): 1,043 s on 16 vCPUs (AMD EPYC 9755).", "RPBE single points on 3 structures in our DFT code, with a search for lower electronic states (126 atoms): 683 s on 16 vCPUs (Intel Xeon 6975P-C).", "HSE06-D3(BJ) single points on 3 structures in our DFT code, with a search for lower electronic states (126 atoms): 2,574 s on 16 vCPUs (AMD EPYC).", "r²SCAN+rVV10 force constants by finite differences in our DFT code, 4 runs (120 to 126 atoms): 1,064 to 4,197 s each on 16 vCPUs (AMD EPYC, Intel Xeon).", "r²SCAN+rVV10 force constants by finite differences in our DFT code (6 atoms): 208 s on 8 vCPUs (AMD EPYC 9755)."]}